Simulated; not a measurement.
{"material": "amorphous Si₅₅Al₃₄Mg₁₁ oxide", "nominal_atomic_percent": {"Al": 12.5, "Mg": 4.04, "O": 63.24, "Si": 20.22}, "how_its_cells_were_made": "The learned potential PET-MAD-S 1.6 cooled 6 melts of about 99 atoms (starting temperature 4000 to 4200 K) at 88 to 93 K/ps, with its pressure corrected to DFT's, to 45% of their starting temperature, and then to 300 K in a few ps. VASP, in r²SCAN+rVV10 without spin, then relaxed each glass's atoms and volume at 0 K. Springs kept the hot anions from pairing. So fast a quench leaves more disorder than a real glass has, and the composition may really crystallise or unmix.", "cell": "Number 5 of 6. One cell's values scatter about the glass's.", "atoms_in_the_cell": {"Al": 12, "Mg": 4, "O": 62, "Si": 20}, "structure": {"method": "A learned potential's quench, last relaxed in r²SCAN+rVV10 by our DFT code.", "cubic_cell_side_angstrom": 10.895, "positions_angstrom": {"Al": [[0.18, 6.38, 7.64], [7.04, 2.68, 8.15], [6.96, 0.12, 3.71], [0.53, 0.81, 6.2], [0.13, 3.56, 5.81], [1.32, 2.76, 8.74], [9.6, 2.82, 9.92], [5.39, 8.51, 2.4], [8.27, 5.62, 9.17], [6.08, 6.59, 4.67], [6.33, 2.48, 4.89], [0.14, 1.92, 3.05]], "Mg": [[10.17, 8.2, 9.77], [0.91, 5.5, 10.73], [4.04, 3.39, 10.11], [9.12, 10.78, 8.52]], "O": [[10.82, 9.31, 4.48], [4.46, 10.25, 6.82], [2.66, 4.27, 0.3], [6.0, 10.04, 2.77], [1.04, 4.95, 6.98], [9.64, 2.85, 2.55], [6.21, 6.76, 2.9], [3.36, 6.15, 7.55], [1.54, 2.55, 2.21], [8.3, 6.63, 1.42], [8.46, 4.23, 10.34], [10.28, 1.5, 10.83], [7.18, 5.56, 5.46], [7.21, 6.78, 9.85], [9.71, 6.4, 8.68], [8.55, 10.48, 3.99], [7.56, 4.56, 7.94], [1.98, 10.79, 6.23], [3.91, 1.73, 0.12], [3.28, 4.36, 2.98], [6.23, 8.25, 5.11], [3.82, 8.1, 2.97], [6.26, 4.98, 0.8], [2.85, 3.65, 8.4], [7.25, 1.95, 3.47], [2.63, 8.77, 7.92], [1.8, 6.67, 4.02], [8.79, 8.38, 5.83], [0.18, 3.77, 9.61], [0.15, 1.93, 4.86], [1.67, 0.01, 0.69], [1.34, 6.72, 9.04], [5.87, 1.44, 7.72], [8.45, 9.04, 9.16], [9.56, 8.87, 2.13], [5.27, 3.71, 4.45], [6.05, 3.3, 9.66], [10.21, 10.47, 6.77], [4.28, 6.15, 4.69], [5.37, 8.31, 0.72], [10.74, 10.11, 9.68], [5.95, 0.77, 5.16], [0.56, 4.43, 4.36], [0.23, 7.85, 6.73], [8.56, 1.93, 8.76], [1.06, 5.16, 1.92], [9.54, 4.42, 6.21], [10.23, 6.57, 3.14], [3.12, 4.1, 5.78], [7.42, 2.58, 1.02], [3.09, 8.46, 5.45], [3.74, 7.46, 9.85], [10.72, 0.28, 2.63], [5.8, 9.06, 9.22], [7.34, 2.98, 6.21], [10.63, 7.1, 0.45], [7.64, 4.49, 2.86], [6.98, 7.59, 7.49], [7.12, 10.14, 6.83], [0.58, 2.31, 7.21], [3.71, 10.08, 10.28], [1.74, 1.18, 9.54]], "Si": [[7.97, 4.51, 6.34], [2.99, 9.61, 6.57], [2.2, 3.93, 1.82], [8.08, 2.96, 2.48], [0.49, 0.39, 10.53], [7.12, 8.15, 9.02], [3.17, 7.45, 4.23], [2.66, 4.74, 7.19], [0.65, 5.69, 3.43], [4.64, 8.76, 10.3], [9.9, 9.99, 3.28], [6.96, 3.75, 0.01], [5.79, 0.2, 6.72], [7.1, 5.75, 1.98], [3.91, 4.51, 4.43], [9.74, 7.31, 1.78], [10.28, 8.99, 5.98], [2.79, 7.32, 8.58], [7.28, 8.6, 6.27], [2.96, 0.54, 10.71]]}}, "density": {"method": "The volume that VASP's r²SCAN+rVV10 gave after the learned potential's quench.", "known_error": "It was 4% from the measured density (root mean square) in 45 oxide glasses and dense films.", "g_per_cm3": 2.54}, "thermal_conductivity": {"method": "Calculated by the harmonic theory of Allen and Feldman, in r²SCAN+rVV10 without spin, by our plane-wave PAW DFT code. That relaxed the cell's atoms again at its volume, to 0.003 eV/Å, and found its force constants by perturbation theory, at 500 eV and Γ. They were interpolated to 4×4×4 wavevectors, with the long-ranged forces of the Born charges. A mode's diffusivity sums its couplings to the others by the heat flux, and we gave that sum's delta function a Gaussian's standard deviation of 1.5 meV, which is four spacings of the lower half of the modes. The modes have Bose–Einstein statistics, and the structure is frozen at every temperature. Anharmonicity, the long free paths of sound waves, any electrons' heat and a film's interfaces are left out.", "known_error": "It usually reads low, and it failed its check on films. For about 55 bulk oxide glasses at room temperature, it gave a median 0.8 of the measured value, and 0.65 to 1.1 for eight in ten. About a quarter of those were measured as diffusivities, which we multiplied by our own heat capacities. For 19 oxide and nitride films the median was 0.8 too, but that range was 0.5 to 1.6, and it predicted the changes between one laboratory's films no better than assuming none. In–Zn and In–Ga–Zn oxides read 0.45 to 0.75, and no oxide of Hf or Zr could be checked. Other temperatures are nearly unchecked, and the cold values can be much lower still, as Si₃N₄'s was at 100 K.", "at_300_k_w_per_m_k": 1.03, "along_x_y_and_z_at_300_k_w_per_m_k": [1.01, 1.12, 0.946], "by_temperature_w_per_m_k": {"100 K": 0.493, "150 K": 0.705, "200 K": 0.85, "250 K": 0.953, "300 K": 1.03, "400 K": 1.13, "500 K": 1.18, "600 K": 1.22}}, "dielectric_response": {"method": "Perturbation theory in r²SCAN+rVV10 by our DFT code, on a shifted 2×2×2 mesh, with the ions' part from the harmonic modes at Γ. One soft mode can dominate that part in a cell.", "known_error": "These weren't themselves checked against measurements. In 356 oxide cells both constants were a median 2% above those of a method in VASP, whose static constant erred by about 25% against measured oxides. That one was 1.6 to 1.8 times too high for five of nine films with much La or Zr, and only 0.4 to 0.6 of the four highest measured constants, those of Nb₂O₅, SrTa₂O₆, LaLuO₃ and a bismuth borate.", "electronic_dielectric_constant": 2.38, "static_dielectric_constant": 5.14, "mean_born_charges_e": {"Al": 2.69, "Mg": 2.07, "O": -1.67, "Si": 3.14}}, "run_times": ["r²SCAN+rVV10 relaxation, perturbation theory with a field and Allen–Feldman sums in our DFT code (98 atoms): 396 s on 16 vCPUs (AMD EPYC)."]}